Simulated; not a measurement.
{"formula": "TaTeSe", "space_group": "P3m1", "property": "one free layer's structure and bands, and the energy to peel it off the crystal", "method": {"name": "r²SCAN+rVV10", "program": "dft", "known_error": "Layers with moments or a Hubbard U are all but untested against measurement, and in our tests of r²SCAN+rVV10 on others its exfoliation energies lay within the wide scatter of measurements for three crystals and 35% under the one measurement for a fourth, and of gapless layers only graphene has been compared, whose work function it put 0.3 eV too low."}, "notes": ["The layer is polar, so its work functions are for its lower face and then its upper one, by the heights in its structure.", "The layer's values leave out spin–orbit coupling.", "r²SCAN can give a metal moments that the real one lacks, so the layer's may be false, and so may the bands that it has with them.", "The shortest contact between the crystal's layers is Te–Se.", "The layer was relaxed with about 14 Å of vacuum between its images, keeping its symmetry, and wasn't tested for distortions or unstable vibrations. Its cell is converged to about 0.3% by its stress, with any steps made between relaxations in fixed cells.", "The space group and the ground state are the bulk crystal's, as are the sizes of the errors in the later notes, though their warnings about the method hold for the layer too."], "caution": "Some of these results are doubtful; see the notes after them.", "structure": {"free_layer": {"layer_group_in_its_standard_setting": "p3m1", "cell": {"a": 3.597, "b": 3.597, "gamma": 120.0}, "columns": ["element", "x", "y", "height_Å", "moment_within_its_sphere_μB"], "atoms": [["Ta", 0.0, 0.0, -0.152, 0.25], ["Te", 0.6667, 0.3333, 1.711, -0.02], ["Se", 0.3333, 0.6667, -1.711, 0.01]], "relaxed_in": "r²SCAN+rVV10"}, "bulk_crystal": {"cell": {"a": 3.589, "c": 6.614}, "sites": [["Ta", "1a", 0, 0, 0], ["Te", "1b", "1/3", "2/3", 0.282], ["Se", "1c", "2/3", "1/3", 0.7632]], "relaxed_in": "r²SCAN+rVV10", "starting_structure": "a calculated one from the Alexandria database"}}, "values": {"exfoliation_energy_meV_per_Å2": 24.5, "exfoliation_energy_meV_per_atom": 91, "layer_band_gap_eV": 0.0, "layer_states_at_fermi_level_per_eV_per_atom": 0.59, "layer_work_function_eV": [4.84, 4.36], "layer_step_in_vacuum_level_eV": 0.48, "layer_magnetic_order": "ferromagnetic", "layer_net_moment_μB_per_formula_unit": 0.42, "layer_thickness_between_outermost_nuclei_Å": 3.42, "layer_strain_when_freed_percent": 0.2, "layer_spacing_in_the_crystal_Å": 6.61, "shortest_contact_between_layers_Å": 3.8}, "ground_state": {"method": "r²SCAN+rVV10", "program": "dft", "energy_above_hull_meV_per_atom": 50, "magnetic_order": "none"}, "notes_on_the_results": {"notes": ["Unlike the crystal, the free layer has moments, from a start with parallel spins, which alone was tried."]}, "run_times": {"this_property": ["r²SCAN+rVV10 single point, 8 runs (3 atoms): from 9 s (256 k-points, cell with vacuum) to 1.7 min (2,560 k-points) on 4 vCPUs, summing to 5.3 min.", "r²SCAN+rVV10 single point (3 atoms, 2,560 k-points): 18 s on 16 vCPUs (AMD EPYC).", "r²SCAN+rVV10 relaxation in a fixed cell, 3 runs (3 atoms, 256 k-points, spin-polarised, cell with vacuum): from 9 s (5 steps) to 11 s (4 steps) on 16 vCPUs (AMD EPYC), summing to 30 s.", "r²SCAN+rVV10 single point with band energies (3 atoms, 256 k-points, bands at 115 k-points, spin-polarised, cell with vacuum): 15 s on 16 vCPUs (AMD EPYC).", "Together these used 38 vCPU-minutes."]}}